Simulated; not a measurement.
{"material": "amorphous Hf₈₁Si₁₉ oxynitride with 28% N", "family": "amorphous high-κ oxides", "design": {"base": "Hf", "second": "Si", "second_percent": 19, "third": null, "third_percent": 0, "fourth": null, "fourth_percent": 0, "nitrogen": 28}, "nominal_atomic_percent": {"Hf": 29.41, "N": 17.83, "O": 45.86, "Si": 6.9}, "method": "One cell of this glass, which learned potentials quenched from the melt and DFT then relaxed. One cell's values scatter about the glass's. Springs kept the hot anions from pairing. So fast a quench leaves more disorder than a real glass has, and the composition may really crystallise or unmix. VASP then calculated the cells in r²SCAN+rVV10 at one k-point, without spin. A cell counts as relaxed if no force is over 0.15 eV/Å. A learned potential proposes how the ions follow a strain or a field, and directions in which it slides are pinned. That can leave one cell's modulus a fifth too high. The moduli are Voigt's averages, an upper bound. Neighbours are counted within 1.32 times the cation's usual distance to its three nearest anions, and their means are over the cations. The mean bond length averages each kind of bond's median. The formation energy is from the elements' crystals and molecules, whose runs had their own cutoff and k-meshes, with no correction. The electrons' responses are plain r²SCAN's. The spectrum is of independent electrons on a finer mesh, with the empty bands raised by HSE06's shift. Tauc's line is fitted where α is 30,000 to 200,000 per cm, and no gap is given where it ends well below the cells' lowest transitions. The index is at 633 nm, from ε∞ in a finite field, with that spectrum's dispersion.", "check_against_measurements": {"summary": "Against measurements on dense films and bulk glasses of oxides and oxynitrides, this method's mean error, and its root-mean-square error in a change, were: density 1% low and 5% (45 cases); Young's modulus 18% low and 21% (29 cases); index 1% high and 3% (34 cases); dielectric constant κ 3% low and 37% (76 cases); Tauc gap 13% low and 23% (31 cases, and 1 with no value). Over amorphous materials of all sorts, they were 1% high and 2% for 50 bond lengths, and 1% high and 13% for 53 coordination numbers. No formation energy or thermal conductivity was compared.", "properties": {"density": {"bar": "met", "least_change_taken_as_resolved": "12%"}, "Young's modulus": {"bar": "missed, with an error in a change of 21% (23% among films), against a bar of 11% and 64% for predicting no change", "least_change_taken_as_resolved": "26%"}, "refractive index": {"bar": "missed, with an error in a change of 4.1% among films, against a bar of 3.5% and 19% for predicting no change", "least_change_taken_as_resolved": "7%"}, "dielectric constant κ": {"bar": "missed, with an error in a change of 37% (45% among films), against a bar of 15% and 90% for predicting no change", "least_change_taken_as_resolved": "57%"}, "Tauc gap": {"bar": "missed, with an error in a change of 23%, against a bar of 9% and 39% for predicting no change", "least_change_taken_as_resolved": "26%"}, "mean bond length": {"bar": "missed, with an error in a change of 2.7% among films, against a bar of 2% and 22% for predicting no change", "least_change_taken_as_resolved": "4%"}, "mean coordination number": {"bar": "missed, with an error in a change of 13% (15% among films), against a bar of 10% and 69% for predicting no change", "least_change_taken_as_resolved": "17%"}}}, "atoms_in_the_cell": {"Hf": 29, "N": 18, "O": 45, "Si": 7}, "density_g_per_cm3": 8.663, "youngs_modulus_gpa": 168.321, "mean_coordination": 5.694, "mean_bond_length_angstrom": 2.062, "formation_energy_ev_per_atom": -2.987, "bulk_modulus_gpa": 151.612, "shear_modulus_gpa": 64.002, "failures": [], "structure_from_the_learned_potential": {"cubic_cell_side_angstrom": 10.695, "positions_angstrom": {"Hf": [[0.84, 3.379, 7.548], [7.466, 10.305, 0.946], [9.89, 7.035, 1.107], [3.32, 2.441, 3.933], [1.794, 9.103, 0.769], [3.412, 1.1, 0.975], [3.944, 6.291, 1.21], [7.507, 1.352, 3.831], [3.343, 3.675, 9.741], [2.254, 10.387, 4.821], [9.873, 0.208, 6.309], [8.736, 4.092, 2.321], [3.543, 5.68, 6.683], [10.062, 9.262, 3.315], [6.287, 4.659, 4.417], [1.253, 6.729, 9.259], [0.17, 1.316, 0.574], [1.16, 6.379, 3.396], [2.18, 0.373, 8.223], [8.953, 5.086, 5.939], [8.91, 4.368, 9.678], [5.943, 2.986, 1.126], [4.72, 8.923, 9.921], [9.222, 8.869, 9.205], [4.748, 9.862, 2.978], [5.134, 10.398, 6.337], [6.982, 7.14, 1.839], [4.209, 2.655, 6.902], [0.654, 7.877, 6.2]], "N": [[5.725, 7.24, 0.131], [9.228, 10.613, 8.195], [8.237, 1.232, 5.762], [3.1, 0.529, 3.057], [5.828, 1.503, 7.111], [2.762, 2.297, 8.357], [3.335, 1.143, 5.785], [2.832, 7.463, 10.45], [3.889, 9.783, 0.906], [3.979, 9.128, 4.92], [1.714, 0.253, 10.277], [7.277, 3.776, 6.051], [6.843, 3.226, 3.029], [2.285, 5.233, 1.885], [4.887, 4.801, 10.66], [1.423, 3.106, 3.422], [9.009, 0.622, 10.69], [0.759, 7.876, 2.122]], "O": [[1.18, 8.692, 4.343], [0.419, 10.496, 1.901], [8.017, 2.39, 8.392], [7.887, 3.289, 0.502], [1.731, 4.74, 9.083], [8.83, 7.779, 2.811], [5.703, 5.839, 2.636], [4.512, 3.707, 5.077], [5.841, 0.279, 4.387], [6.236, 8.814, 6.705], [3.944, 9.947, 8.198], [7.215, 5.206, 9.233], [8.214, 5.257, 3.991], [9.407, 2.481, 3.444], [2.207, 6.976, 7.441], [10.456, 7.7, 7.985], [0.241, 8.325, 10.314], [10.527, 3.344, 1.251], [2.296, 4.183, 6.379], [9.702, 9.111, 5.417], [9.81, 4.59, 7.799], [2.62, 6.627, 4.908], [10.479, 3.382, 5.627], [4.187, 2.815, 2.214], [8.227, 5.718, 1.073], [1.391, 9.783, 6.721], [4.381, 4.413, 8.02], [5.418, 6.775, 8.212], [8.467, 8.45, 0.442], [3.931, 7.698, 2.854], [2.059, 2.759, 0.661], [7.722, 7.844, 8.609], [4.63, 2.09, 10.439], [0.595, 1.422, 7.262], [6.419, 9.002, 2.282], [10.279, 5.808, 10.188], [10.643, 6.271, 5.195], [0.409, 0.864, 4.617], [6.14, 0.957, 1.742], [4.994, 6.455, 5.271], [10.25, 2.48, 9.416], [6.342, 9.998, 10.058], [10.364, 5.428, 2.516], [8.535, 10.608, 2.883], [7.646, 6.517, 6.412]], "Si": [[3.967, 7.493, 4.487], [9.045, 1.308, 9.122], [5.84, 5.928, 9.696], [7.331, 2.254, 6.822], [6.779, 7.463, 7.378], [1.351, 3.807, 1.834], [0.098, 2.474, 4.303]]}}, "structure_relaxed_by_dft": {"cubic_cell_side_angstrom": 10.674, "positions_angstrom": {"Hf": [[0.848, 3.365, 7.541], [7.438, 10.292, 0.954], [9.871, 7.019, 1.099], [3.318, 2.444, 3.931], [1.794, 9.085, 0.778], [3.431, 1.098, 0.957], [3.931, 6.297, 1.214], [7.479, 1.368, 3.83], [3.321, 3.684, 9.737], [2.241, 10.367, 4.804], [9.853, 0.185, 6.301], [8.713, 4.093, 2.315], [3.555, 5.662, 6.662], [10.024, 9.249, 3.32], [6.277, 4.669, 4.42], [1.24, 6.717, 9.237], [0.178, 1.318, 0.59], [1.158, 6.381, 3.396], [2.17, 0.382, 8.199], [8.963, 5.061, 5.927], [8.902, 4.339, 9.667], [5.911, 3.035, 1.109], [4.73, 8.912, 9.879], [9.2, 8.849, 9.202], [4.76, 9.863, 2.971], [5.137, 10.374, 6.333], [6.976, 7.121, 1.836], [4.213, 2.656, 6.904], [0.686, 7.845, 6.194]], "N": [[5.728, 7.226, 0.114], [9.235, 10.58, 8.19], [8.217, 1.203, 5.76], [3.09, 0.533, 3.043], [5.817, 1.492, 7.13], [2.739, 2.31, 8.358], [3.319, 1.149, 5.791], [2.825, 7.462, 10.419], [3.898, 9.761, 0.897], [3.976, 9.126, 4.907], [1.725, 0.258, 10.267], [7.274, 3.745, 6.019], [6.815, 3.227, 3.017], [2.279, 5.228, 1.857], [4.896, 4.787, 10.647], [1.411, 3.091, 3.403], [8.995, 0.613, 0.007], [0.745, 7.87, 2.123]], "O": [[1.194, 8.646, 4.333], [0.404, 10.482, 1.907], [8.015, 2.386, 8.379], [7.862, 3.268, 0.501], [1.707, 4.731, 9.07], [8.806, 7.764, 2.802], [5.678, 5.819, 2.621], [4.499, 3.732, 5.09], [5.818, 0.305, 4.392], [6.231, 8.782, 6.672], [3.939, 9.931, 8.165], [7.213, 5.186, 9.191], [8.198, 5.252, 3.983], [9.378, 2.47, 3.425], [2.216, 6.947, 7.431], [10.441, 7.698, 7.969], [0.237, 8.31, 10.309], [10.489, 3.366, 1.237], [2.289, 4.17, 6.362], [9.693, 9.078, 5.397], [9.8, 4.587, 7.786], [2.623, 6.614, 4.911], [10.452, 3.362, 5.614], [4.166, 2.83, 2.211], [8.208, 5.694, 1.055], [1.391, 9.755, 6.701], [4.366, 4.41, 8.027], [5.4, 6.752, 8.18], [8.432, 8.43, 0.445], [3.911, 7.687, 2.843], [2.04, 2.74, 0.663], [7.71, 7.822, 8.578], [4.626, 2.107, 10.405], [0.593, 1.412, 7.239], [6.409, 8.976, 2.283], [10.258, 5.792, 10.165], [10.632, 6.239, 5.198], [0.393, 0.85, 4.596], [6.079, 0.942, 1.749], [4.998, 6.455, 5.258], [10.24, 2.463, 9.41], [6.35, 9.994, 10.014], [10.339, 5.432, 2.525], [8.5, 10.594, 2.883], [7.617, 6.471, 6.382]], "Si": [[3.963, 7.493, 4.482], [9.029, 1.293, 9.117], [5.841, 5.905, 9.672], [7.317, 2.235, 6.812], [6.766, 7.428, 7.349], [1.342, 3.808, 1.825], [0.09, 2.462, 4.283]]}}, "run_times": ["melt and quench on the learned potential PET-MAD-S 1.6 (with VASP's single points, to correct its pressure), 6 runs (99 to 102 atoms): 6,399 to 8,594 s each on 4 vCPUs (AMD EPYC).", "r²SCAN+rVV10 relaxation in VASP, 6 runs (99 to 102 atoms): 235 to 1,414 s each on 16 vCPUs (AMD EPYC, Intel Xeon).", "r²SCAN response to a field in VASP, 4 runs (99 to 102 atoms): 878 to 2,266 s each on 16 vCPUs (AMD EPYC, Intel Xeon).", "r²SCAN+rVV10 force constants in VASP, 4 runs (99 to 102 atoms): 305 to 805 s each on 16 vCPUs (AMD EPYC, Intel Xeon).", "r²SCAN+rVV10 elastic constants in VASP, 6 runs (99 to 102 atoms): 948 to 1,490 s each on 16 vCPUs (AMD EPYC, Intel Xeon).", "HSE06 levels in VASP, 4 runs (99 to 102 atoms): 159 to 312 s each on 16 vCPUs (AMD EPYC, Intel Xeon).", "r²SCAN optical spectrum in VASP, 4 runs (99 to 102 atoms): 412 to 781 s each on 16 vCPUs (AMD EPYC, Intel Xeon)."]}